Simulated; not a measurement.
{"formula": "GaRuO4", "space_group": "P2_1/c", "property": "pair of antisites", "of": {"defect": "Ga and Ru on each other's sites", "charge": 0}, "method": {"name": "r²SCAN supercell, relaxed in a fixed cell", "program": "dft", "known_error": "It wasn't checked against measurement; in our tests larger cells changed it by up to 0.52 eV, and may change it by more where the two atoms aren't neighbours or leave their sites."}, "notes": ["Two nearby atoms of unlike elements, from among Ga and Ru, were exchanged in an antiferromagnetic supercell of 96 atoms that repeats every 10.6 Å, and all atoms were relaxed in the fixed cell.", "Only the neutral defect was calculated, though in a crystal with a gap a charged one may cost less.", "The remaining notes are on the crystal's structure and ground state.", "r²SCAN can choose the wrong magnetic order, or give one to a crystal that really has none."], "caution": "The crystal's structure or ground state is in some doubt; see the notes after the results.", "values": {"energy_to_exchange_two_nearby_atoms_eV": 0.36}, "structure": {"cell": {"a": 5.458, "b": 4.537, "c": 5.451, "beta": 113.34}, "sites": [["Ga", "2a", 0, 0, 0], ["Ru", "2d", 0.5, 0, 0.5], ["O", "4e", 0.1587, 0.1931, 0.3536], ["O", "4e", 0.3501, 0.7016, 0.6594]], "relaxed_in": "r²SCAN", "starting_structure": "a calculated one from the Alexandria database"}, "ground_state": {"method": "r²SCAN", "program": "dft", "energy_above_hull_meV_per_atom": 5, "magnetic_order": "antiferromagnetic"}, "notes_on_the_results": {"notes": ["The pair is Ga–Ru (3.00 Å), whose exchange takes 0.36 eV.", "The mean distance to the atoms that were nearest to each site goes from 1.98 to 1.95 Å with Ru on Ga's site (6 O) and from 1.94 to 1.97 Å with Ga on Ru's site (6 O).", "The exchanged atoms' moments: Ru +1.4 μB, against +1.4 on its own site. Each is counted in a sphere whose size follows the atom's shortest bond, so part of a change can come from that. The crystal's gap in r²SCAN is 0.47 eV, and the swap leaves no level deep in it, and no free electrons or holes.", "A learned potential (PET-OMat) gave DFT its first guess, and found no other low minimum by pushing the atoms around this pair, leaving aside any in which it goes back.", "The remaining notes are on the crystal's structure and ground state.", "Without a U, the gap in r²SCAN of a compound with moments on an open d shell can be several times too narrow.", "The ground state leaves out spin–orbit coupling, which is strong on Ru, and can change or remove the moments, and with them the order and any gap."]}, "run_times": {"this_property": ["The learned potential PET-OMat, relaxations of a supercell with an antisite pair (96 atoms, 1 defect position): 35 s on 16 vCPUs (Intel Xeon).", "r²SCAN relaxation in a fixed cell, 2 runs (96 atoms, 16 k-points, spin-polarised, 5 steps): 3.3 to 3.4 min each on 16 vCPUs (AMD EPYC).", "r²SCAN single point, 4 runs (spin-polarised): from 23 s (24 atoms, 168 k-points) to 5.0 min (96 atoms, 42 k-points) on 16 vCPUs (AMD EPYC), summing to 8.0 min.", "Together these used 4.1 vCPU-hours.", "Its runs, timed or not, include those on the perfect crystal."]}}